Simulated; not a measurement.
{"formula": "Cs2IrTe3O12", "space_group": "C2/m", "property": "refractive index and optical absorption", "method": {"name": "r²SCAN by independent particles, moved to HSE06's gap, without excitons, local fields, phonons or spin–orbit coupling", "program": "dft", "known_error": "We have no test on magnets, and in our tests on 54 other crystals with direct gaps over 1.2 eV, it missed the refractive index measured below the gap by 3% on average."}, "notes": ["Spin–orbit coupling, which is left out, may change the gap and this spectrum.", "The onsets share the error of HSE06's gap. In our one test on a magnet of a 4d or 5d metal HSE06's gap was about 2 eV wider than the measured one, and in 44 magnetic insulators of 3d metals it missed by 0.7 eV on average.", "Coordinates of k are in the reciprocal axes of the conventional cell.", "The remaining notes are on the crystal's structure and ground state.", "The ground state's two gaps alone don't show whether spin–orbit coupling has inverted the bands.", "The magnetic orders were compared without spin–orbit coupling, which is strong on Ir, and can change which is lowest.", "r²SCAN can choose the wrong magnetic order, or give one to a crystal that really has none."], "caution": "Some of these results are doubtful; see the notes after them.", "values": {"refractive_index_at_long_wavelengths": 2.18, "electronic_permittivity": 4.75, "refractive_index_at_589_nm": 2.09, "refractive_index_at_589_nm_by_polarisation": {"along b": 1.97, "at 22° from a": 2.05, "at 13° from c": 2.24}, "birefringence_at_long_wavelengths": 0.235, "birefringence_at_589_nm": 0.276, "abbe_number": null, "onset_of_direct_absorption_at_1_per_μm_eV": 1.55, "onset_above_band_gap_eV": 0.26, "onset_of_direct_absorption_at_10_per_μm_eV": 1.75, "direct_absorption_at_589_nm_per_μm": 3.0, "efficiency_of_an_ideal_solar_cell_0.5_μm_thick_by_direct_absorption_percent": 23.3}, "structure": {"cell": {"a": 12.272, "b": 7.302, "c": 7.139, "beta": 124.12}, "sites": [["Cs", "4i", 0.3782, 0, 0.6303], ["Ir", "2a", 0, 0, 0], ["Te", "2c", 0, 0, 0.5], ["Te", "4e", 0.25, 0.25, 0], ["O", "4i", 0.075, 0, 0.3253], ["O", "4i", 0.3154, 0, 0.079], ["O", "8j", 0.1195, 0.2108, 0.0588], ["O", "8j", 0.1271, 0.1921, 0.6789]], "relaxed_in": "r²SCAN", "starting_structure": "a guess, made by putting other elements into another crystal's structure, and relaxing or resizing it with learned potentials"}, "ground_state": {"method": "r²SCAN", "program": "dft", "energy_above_hull_meV_per_atom": 0, "magnetic_order": "ferromagnetic"}, "notes_on_the_results": {"notes": ["Every transition is moved up by 1.23 eV, which makes the least direct gap 1.55 eV, as in HSE06. The band gap in HSE06 is 1.29 eV, and without phonons nothing is absorbed between the two.", "The transition across r²SCAN's least direct gap, at a point near k = (0, 0.47, 0.5), is weak: its Kane energy 2|p|²/m is 0.12 eV, as a mean over polarisations. No transition at that point up to 3.0 eV higher has a mean Kane energy of 1 eV.", "Some polarisation reaches 1 per μm at 1.55 eV, and at 1.67 eV all of them do, a spread of 0.11 eV. The first polarisation lies at 10° from a and the last nearly perpendicular to the ab plane, 88° apart.", "Up to 9 eV, the mean ε₂, smoothed by 0.1 eV, has peaks of 2.0 at 1.7 eV, 3.9 at 3.5 eV and 2.4 at 5.5 eV.", "Light of 589 nm lies above the direct gap, so the index there is the real part of a complex one, which we haven't tested and which can change fast with the wavelength. The mean index rises by 0.2414 from 656 to 486 nm, for an Abbe number of 4.5, which doesn't count, since the crystal absorbs at or near those wavelengths.", "Sunlight (AM1.5G) offers 36.0 mA/cm² above the band gap of 1.29 eV, of which a film 500 nm thick on a mirror, with no reflection at its front, absorbs 25.6 by direct transitions. With only the radiative loss of a perfect absorber with that gap, a film's efficiency would be 23.3%. That is as uncertain as the absorption near the edge.", "The shift exceeds the gap that it corrects, so the strength of the absorption near the edge is uncertain. Where that absorption is strong, the index is uncertain too, even at long wavelengths. In a magnet one shift for all transitions is crude, and those within an ion's own shell, which colour many such crystals, are missing. If p, d or f levels of Ir and Te form a band edge, spin–orbit coupling mixes them, which can brighten a weak or forbidden transition, though not one that parity forbids, and can shrink the spread between polarisations.", "HSE06 can hold up moments and open a false gap in a compound of a 4d or 5d metal that is really a metal, as many ruthenates and molybdates are.", "The remaining notes are on the crystal's structure and ground state.", "The crystal's relaxation began in space group R-3m with 18 atoms in the primitive cell, and didn't keep that symmetry.", "Without a U, the gap in r²SCAN of a compound with moments on an open d shell can be several times too narrow."]}, "run_times": {"this_property": ["HSE06 single point with band energies (18 atoms, 3×3×3 k-mesh, bands at 7 k-points, spin-polarised): 31 s on 16 vCPUs (AMD EPYC).", "r²SCAN single point with independent-particle optics (18 atoms, 7×7×7 k-mesh, 139 bands, k·p interpolation between the k-points, spin-polarised): 62 s on 16 vCPUs (AMD EPYC).", "r²SCAN single point with independent-particle optics (18 atoms, 7×7×7 k-mesh, 1 k-point for the optics, 27 empty bands, spin-polarised): 80 s on 16 vCPUs (AMD EPYC).", "Together these used 46 vCPU-minutes."]}}